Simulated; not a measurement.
{"material": "amorphous Zr₀.₆Ca₀.₄O₁.₆ on GaN", "family": "amorphous insulators on GaN and silicon carbide", "design": {"channel": "GaN", "host": "Zr", "guest": "Ca", "share": 0.4, "nitrogen": 0}, "what": "one cell of amorphous Zr₀.₆Ca₀.₄O₁.₆", "formula": "Ca16Zr24O64", "method": "Quenched from the melt with the learned potential PET-MAD, which also gave the vibrations, and relaxed with its cell in r²SCAN (our DFT code). The gap with vibrations is from one snapshot, so its difference from the gap at rest is noisy. A gap is at Γ. It passes over one filled level for every 20 anions, and up to as many empty ones that are spread over fewer than ten atoms. The optical permittivity is from r²SCAN in VASP.", "check_against_measurements": {"summary": "Barriers for holes were compared with 18 photoemission values from three groups, mostly of simple oxides on GaN. A change of insulator within one group's values was 0.63 eV off, against 1.03 eV for predicting no change, but among the metal oxides alone it was hardly better than predicting no change. Barriers for electrons failed the same check (1.6 eV off, no better than no change), and oxynitrides, the interface's own dipole and the other properties are unchecked.", "properties": {"barrier for holes": {"bar": "missed, with an error in a change of 0.63 eV, where 0.5 was allowed and predicting no change gives 1.03", "least_change_taken_as_resolved": "0.65 eV"}}, "failed": {"barrier for electrons": "an error in a change of 1.63 eV, against a bar of 0.50 and 1.60 for predicting no change"}}, "known_limit": "Against 12 measured cases on GaN and SiC, ten of this method's conduction edges were within about 0.8 eV, as often high as low. MgO's was about 3 eV too low, and that of an oxide of Al and Ti 1.5 eV too high. So a change in the barrier for electrons between insulators was no better than predicting none.", "caveats": ["By our own rule, a cell is partly crystallised if its cations' strongest Bragg peak is over half a perfect crystal's. Glassy ones have 0.15 to 0.4 of it, and some lie between.", "The hybrid's gaps of these glasses can miss those of real films by about 2 eV either way. Silica's is 9.9 eV against a measured 8.9 (Afanas'ev and Stesmans, 2000), and MgO's barriers on GaN are 2.3 eV for holes and 0.1 for electrons, against a measured 1.2 and 2.8 (Supardan and colleagues, 2019)."], "quench_ps": 13.8, "partly_crystallised": false, "density_g_cm3": 4.199, "optical_permittivity_zz": 3.823, "gap_ev": {"r2scan": 4.131, "hse06": 5.159, "dielectric_dependent_pbe0": 6.012, "dielectric_dependent_pbe0_with_vibrations": 5.653}, "cations": {"Ca": {"anions_around": 5.688, "median_bond_angstrom": 2.346}, "Zr": {"anions_around": 6.0, "median_bond_angstrom": 2.106}}, "largest_force_left_ev_angstrom": 0.044, "structure_from_learned_potential": {"lattice_angstrom": [[11.53, 0.0, 0.0], [0.0, 11.53, 0.0], [0.0, 0.0, 11.53]], "sites_fractional": [["O", 0.2804, 0.217, 0.0345], ["O", 0.6128, 0.2416, 0.7955], ["O", 0.7653, 0.9908, 0.0007], ["O", 0.7709, 0.7039, 0.9063], ["O", 0.8839, 0.447, 0.481], ["O", 0.6916, 0.8858, 0.7913], ["Zr", 0.3102, 0.273, 0.8745], ["Zr", 0.3797, 0.5581, 0.9367], ["Zr", 0.6562, 0.8954, 0.6209], ["O", 0.3582, 0.1697, 0.5069], ["Zr", 0.1441, 0.2409, 0.1503], ["O", 0.3393, 0.1208, 0.7881], ["O", 0.3388, 0.4095, 0.4489], ["Zr", 0.0538, 0.4165, 0.8936], ["Zr", 0.1225, 0.9305, 0.0259], ["O", 0.4479, 0.6975, 0.2701], ["Ca", 0.6259, 0.0526, 0.8698], ["Zr", 0.2393, 0.7994, 0.5251], ["O", 0.1495, 0.2896, 0.8133], ["O", 0.3695, 0.8839, 0.4453], ["Ca", 0.8418, 0.6814, 0.0823], ["Ca", 0.4155, 0.3075, 0.1506], ["Zr", 0.5684, 0.3957, 0.718], ["O", 0.5229, 0.5427, 0.8027], ["O", 0.1883, 0.8674, 0.2195], ["O", 0.2843, 0.9328, 0.9951], ["Ca", 0.3111, 0.5501, 0.2877], ["O", 0.1491, 0.7455, 0.9286], ["O", 0.723, 0.0554, 0.2331], ["O", 0.024, 0.3141, 0.0458], ["Ca", 0.3645, 0.9241, 0.8246], ["O", 0.1069, 0.4085, 0.4588], ["O", 0.7353, 0.4433, 0.6754], ["O", 0.5184, 0.642, 0.0247], ["Zr", 0.9691, 0.2687, 0.4947], ["O", 0.6226, 0.9383, 0.4489], ["Ca", 0.8507, 0.5811, 0.7743], ["O", 0.2, 0.4922, 0.9558], ["O", 0.0525, 0.5341, 0.7619], ["Ca", 0.8057, 0.9962, 0.3978], ["O", 0.0872, 0.863, 0.4539], ["O", 0.5191, 0.2373, 0.3107], ["O", 0.3407, 0.6534, 0.5285], ["Zr", 0.0009, 0.5174, 0.3636], ["Zr", 0.4481, 0.1704, 0.6478], ["Ca", 0.8744, 0.8828, 0.859], ["Ca", 0.3711, 0.8225, 0.1345], ["O", 0.6716, 0.4211, 0.3835], ["O", 0.3041, 0.633, 0.0855], ["O", 0.0419, 0.9901, 0.8832], ["Zr", 0.1292, 0.6315, 0.0654], ["O", 0.1119, 0.669, 0.5745], ["Zr", 0.4554, 0.6467, 0.6691], ["Zr", 0.7246, 0.5322, 0.5073], ["O", 0.6768, 0.7699, 0.1312], ["O", 0.8444, 0.1815, 0.4255], ["O", 0.5566, 0.7612, 0.5763], ["O", 0.9738, 0.7638, 0.7346], ["O", 0.0618, 0.233, 0.3114], ["O", 0.5454, 0.515, 0.5704], ["O", 0.5372, 0.9161, 0.9868], ["O", 0.4172, 0.3939, 0.9621], ["Zr", 0.5923, 0.5981, 0.2085], ["Ca", 0.8043, 0.2803, 0.7635], ["O", 0.7822, 0.2596, 0.1075], ["O", 0.1221, 0.1709, 0.5167], ["O", 0.4767, 0.763, 0.8039], ["Zr", 0.2294, 0.2695, 0.4026], ["O", 0.3009, 0.5979, 0.7636], ["Ca", 0.8835, 0.0914, 0.1188], ["Zr", 0.8562, 0.4053, 0.0782], ["O", 0.5403, 0.0211, 0.6776], ["Zr", 0.5089, 0.3691, 0.4208], ["O", 0.7295, 0.5239, 0.1212], ["O", 0.8083, 0.6628, 0.5946], ["O", 0.0109, 0.7804, 0.0987], ["O", 0.5625, 0.2824, 0.5684], ["Zr", 0.6468, 0.9395, 0.134], ["O", 0.9475, 0.2247, 0.6607], ["O", 0.8719, 0.404, 0.8906], ["Ca", 0.4366, 0.0627, 0.3581], ["O", 0.3926, 0.3351, 0.7196], ["Zr", 0.5206, 0.7991, 0.3937], ["O", 0.833, 0.9042, 0.574], ["O", 0.1165, 0.6193, 0.2514], ["O", 0.9265, 0.4444, 0.2362], ["O", 0.9383, 0.6851, 0.39], ["O", 0.5085, 0.9183, 0.2441], ["Zr", 0.6067, 0.7602, 0.9243], ["Ca", 0.7202, 0.2495, 0.2913], ["Zr", 0.9438, 0.7648, 0.5584], ["Ca", 0.099, 0.1198, 0.7187], ["O", 0.2378, 0.8372, 0.6919], ["Ca", 0.2241, 0.4904, 0.5979], ["O", 0.9824, 0.5484, 0.0173], ["O", 0.4858, 0.4668, 0.2465], ["O", 0.9432, 0.9377, 0.2748], ["O", 0.6496, 0.659, 0.3708], ["Zr", 0.0415, 0.7981, 0.2784], ["Ca", 0.1131, 0.0383, 0.3321], ["O", 0.0831, 0.073, 0.1238], ["Zr", 0.1348, 0.6945, 0.7638], ["O", 0.2728, 0.1454, 0.2845], ["O", 0.2423, 0.3671, 0.2337]]}, "structure_after_r2scan": {"lattice_angstrom": [[11.708, 0.324, 0.071], [0.324, 11.563, 0.146], [0.071, 0.146, 11.272]], "sites_fractional": [["O", 0.2902, 0.2163, 0.0414], ["O", 0.6213, 0.2383, 0.7961], ["O", 0.7482, 0.9859, 0.9962], ["O", 0.77, 0.6931, 0.917], ["O", 0.8799, 0.4473, 0.4654], ["O", 0.6792, 0.867, 0.7926], ["Zr", 0.3279, 0.2687, 0.8766], ["Zr", 0.3843, 0.5606, 0.938], ["Zr", 0.6649, 0.8803, 0.6153], ["O", 0.3575, 0.1724, 0.5151], ["Zr", 0.1507, 0.2376, 0.154], ["O", 0.3951, 0.1167, 0.8096], ["O", 0.3371, 0.4116, 0.4508], ["Zr", 0.0691, 0.418, 0.8887], ["Zr", 0.1145, 0.9314, 0.0308], ["O", 0.45, 0.6957, 0.2711], ["Ca", 0.6093, 0.0448, 0.8604], ["Zr", 0.236, 0.807, 0.5252], ["O", 0.1669, 0.2817, 0.8131], ["O", 0.3646, 0.8905, 0.4482], ["Ca", 0.8429, 0.6685, 0.0998], ["Ca", 0.4126, 0.3124, 0.1532], ["Zr", 0.5751, 0.3917, 0.7143], ["O", 0.5219, 0.5338, 0.8016], ["O", 0.1806, 0.8665, 0.2129], ["O", 0.2709, 0.9392, 0.9876], ["Ca", 0.3103, 0.5592, 0.2888], ["O", 0.1452, 0.7539, 0.9302], ["O", 0.7097, 0.0576, 0.2267], ["O", 0.0397, 0.329, 0.0496], ["Ca", 0.3642, 0.9173, 0.8258], ["O", 0.1057, 0.4105, 0.4699], ["O", 0.7374, 0.4411, 0.6751], ["O", 0.5216, 0.6277, 0.0327], ["Zr", 0.9652, 0.2714, 0.4877], ["O", 0.6314, 0.9157, 0.4358], ["Ca", 0.8546, 0.578, 0.7786], ["O", 0.2051, 0.4975, 0.953], ["O", 0.0657, 0.5308, 0.7491], ["Ca", 0.7994, 0.0023, 0.3954], ["O", 0.0814, 0.8678, 0.4525], ["O", 0.5161, 0.2393, 0.3144], ["O", 0.3413, 0.6598, 0.5247], ["Zr", 0.0066, 0.5203, 0.3589], ["Zr", 0.4642, 0.1728, 0.644], ["Ca", 0.864, 0.8711, 0.8701], ["Ca", 0.3675, 0.826, 0.1318], ["O", 0.6647, 0.433, 0.3679], ["O", 0.3007, 0.638, 0.0839], ["O", 0.012, 0.9953, 0.8997], ["Zr", 0.1267, 0.6313, 0.0629], ["O", 0.1167, 0.678, 0.5764], ["Zr", 0.4524, 0.6448, 0.6699], ["Zr", 0.723, 0.534, 0.5023], ["O", 0.673, 0.7644, 0.1328], ["O", 0.848, 0.1839, 0.4158], ["O", 0.5475, 0.7626, 0.5838], ["O", 0.9674, 0.755, 0.7409], ["O", 0.0588, 0.2519, 0.3153], ["O", 0.5447, 0.5146, 0.5651], ["O", 0.5282, 0.9088, 0.9902], ["O", 0.4197, 0.3917, 0.9634], ["Zr", 0.5944, 0.585, 0.2147], ["Ca", 0.809, 0.2746, 0.7779], ["O", 0.8073, 0.2593, 0.1091], ["O", 0.1192, 0.1671, 0.5176], ["O", 0.4648, 0.746, 0.8221], ["Zr", 0.2278, 0.2741, 0.4091], ["O", 0.3005, 0.6005, 0.7633], ["Ca", 0.8774, 0.0759, 0.108], ["Zr", 0.8683, 0.4058, 0.0716], ["O", 0.5673, 0.0257, 0.653], ["Zr", 0.5061, 0.3769, 0.4177], ["O", 0.7282, 0.5126, 0.1179], ["O", 0.8026, 0.6672, 0.5915], ["O", 0.0001, 0.7803, 0.1007], ["O", 0.5719, 0.2818, 0.5616], ["Zr", 0.6379, 0.9358, 0.136], ["O", 0.9438, 0.2268, 0.659], ["O", 0.8883, 0.4009, 0.8858], ["Ca", 0.4324, 0.0645, 0.3601], ["O", 0.401, 0.335, 0.7172], ["Zr", 0.5152, 0.7965, 0.3947], ["O", 0.8364, 0.9054, 0.5736], ["O", 0.1208, 0.6232, 0.2539], ["O", 0.9324, 0.4877, 0.2156], ["O", 0.9428, 0.6871, 0.3913], ["O", 0.4964, 0.9196, 0.2426], ["Zr", 0.6065, 0.7505, 0.9352], ["Ca", 0.7147, 0.2504, 0.2829], ["Zr", 0.9427, 0.762, 0.5609], ["Ca", 0.0907, 0.1229, 0.7201], ["O", 0.2296, 0.8432, 0.6953], ["Ca", 0.2255, 0.4918, 0.6027], ["O", 0.9871, 0.5596, 0.9937], ["O", 0.4777, 0.4664, 0.245], ["O", 0.9382, 0.9451, 0.2704], ["O", 0.6507, 0.6587, 0.3741], ["Zr", 0.0379, 0.8019, 0.279], ["Ca", 0.1023, 0.045, 0.3395], ["O", 0.0798, 0.0808, 0.127], ["Zr", 0.1343, 0.6937, 0.7661], ["O", 0.2637, 0.143, 0.292], ["O", 0.2406, 0.368, 0.239]]}, "run_times": ["r²SCAN and HSE06 on the channel's crystal in our DFT code (4 atoms): 11 s on 16 vCPUs (Intel Xeon).", "melt, quench and vibrations of the glass with PET-MAD, 6 runs (104 atoms): 931 to 984 s each on 4 vCPUs (Intel Xeon).", "r²SCAN relaxation of the glass in our DFT code, 6 runs (104 atoms): 106 to 472 s each on 16 vCPUs (AMD EPYC, Intel Xeon).", "levels of the glass in our DFT code, once with HSE06 and twice with dielectric-dependent PBE0, 6 runs (104 atoms): 231 to 384 s each on 16 vCPUs (AMD EPYC).", "melt and quench of the insulator on the channel with PET-MAD, 10 runs (286 atoms): 710 to 1,575 s each on 16 vCPUs (AMD EPYC, Intel Xeon).", "r²SCAN relaxation of the stack in our DFT code, 10 runs (376 atoms): 304 to 622 s each on 16 vCPUs (AMD EPYC, Intel Xeon)."]}